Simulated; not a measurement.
{"formula": "NdTe2", "space_group": "P4/nmm", "property": "the band gap in LAK, TASK, mTASK or HLE17, semilocal stand-ins for a hybrid", "method": {"name": "a meta-GGA made for gaps, starting from the crystal as relaxed in r²SCAN+rVV10", "program": "VASP 6.6.1", "settings": {"functional": "mTASK"}, "run_in": "mTASK", "in_general": "Each meta-GGA is self-consistent on the ground state's structure and magnetic order, without spin–orbit coupling. In our tests against measured gaps, mean errors for s–p semiconductors and wide-gap insulators were: TASK +0.1 and −0.5 eV, mTASK +0.4 and +0.5, LAK −0.2 and −2.4, HLE17 −0.3 and −1.7, and r²SCAN −0.6 and −2.5. All were low for oxides with empty d shells, and TASK averaged −0.7 in oxides and fluorides. VASP gives the levels, and our own scripts find the band edges. Any check in GPAW calls Libxc through a wrapper of our own for LAK and HLE17, and makes some of its PAW files afresh.", "caveats": ["Our PAW files hold the 4f electrons of Nd in the core, as those of a trivalent ion, so its 4f moments and levels are left out unless a method treats that shell by name."]}, "structure": {"origin_choice": 2, "cell": {"a": 4.498, "c": 9.087}, "sites": [["Nd", "2c", 0.25, 0.25, 0.2711], ["Te", "2a", 0.75, 0.25, 0], ["Te", "2c", 0.25, 0.25, 0.6305]], "relaxed_in": "r²SCAN+rVV10", "starting_structure": "a calculated one from the Materials Project"}, "values": {"band_gap_in_mTASK_in_eV": 0, "excess_of_the_least_direct_gap_over_the_band_gap_in_mTASK_in_eV": null}, "notes_on_the_results": {"notes": ["Band gap in mTASK, by VASP, on the structure that r²SCAN+rVV10 gave: none, so it is a metal.", "Band gap in r²SCAN+rVV10 itself, by our DFT code in the ground state: none, so it is a metal."]}, "run_times": {"this_calculation": ["VASP, mTASK ground state and band-edge search (6 atoms, 128 k-points): 95 s on 16 vCPUs (Intel Xeon)."]}}